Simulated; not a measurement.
{"series": "Binding of L, with a charge of −1, to give Ru(II) with 2 × L, at a net charge of 0", "what_changes": "the ligand L", "about": "These values are gathered from the members' own records, and the series may have further members that aren't given here. A pair of members is compared in the methods that have both. The methods disagree on it if two put it in opposite orders, each by more than any stated margin, and it's otherwise too close to tell if one is within that margin. Signs are counted likewise. A percentage is null where the mean size is within the margin. Agreement between methods doesn't show that they're right.", "quantities": [{"quantity": "log₁₀ K of binding, with 12 outer waters", "methods_and_checks": ["Single points in def2-TZVPD and SMD water, with any CCSD(T) in a local approximation (DLPNO) and near its basis limit, on B3LYP-D4's structures and vibrations of the lowest forms that a learned potential proposed, at 25 °C. Any CCSD(T) has ωB97M-V's outer waters. All methods share their arrangements, which scatter by about 6 kJ/mol a solute, so small differences between members may be chance. Against 553 binding constants that were measured, or follow from measured constants, ωB97M-V's values with 12 outer waters were 2.5 powers of ten off on average (50% of their mean size), with a mean error of +1.8. The other methods' average misses were: PBE0-D3(BJ) 3.3, r²SCAN-D4 2.9, CCSD(T) 2.5 (on 131). Between like-charged cases that differ only in the ion or the ligand, the 2741 changes were off by 67% of their measured mean size, and 92% of the 1754 of a power of ten or more had the right sign. Within one oxidation state, the 2708 changes were off by 67% of their measured mean size, and 92% of the 1736 of a power of ten or more had the right sign. The check of ωB97M-V, whose marks were 2 powers of ten, 50% and 85%, was missed."], "members": [{"member": "5-aminotetrazolate, as CH₂N₅⁻", "note": "[Ru(CH₂N₅)(H₂O)₅]⁺ + CH₂N₅⁻ ⇌ [Ru(CH₂N₅)₂(H₂O)₄] + H₂O.", "ωB97M-V": 8.6, "PBE0-D3(BJ)": 7.5, "r²SCAN-D4": 9.9}, {"member": "acetate, as C₂H₃O₂⁻", "note": "[Ru(C₂H₃O₂)(H₂O)₅]⁺ + C₂H₃O₂⁻ ⇌ [Ru(C₂H₃O₂)₂(H₂O)₄] + H₂O.", "ωB97M-V": 4.4, "PBE0-D3(BJ)": 4.5, "r²SCAN-D4": 4.9, "CCSD(T)": 5.2}, {"member": "glycinate, as C₂H₄NO₂⁻", "note": "[Ru(C₂H₄NO₂)(H₂O)₄]⁺ + C₂H₄NO₂⁻ ⇌ [Ru(C₂H₄NO₂)₂(H₂O)₂] + 2 H₂O.", "ωB97M-V": 11.5, "PBE0-D3(BJ)": 12.6, "r²SCAN-D4": 12.3, "CCSD(T)": 13.0}, {"member": "nitrate, as NO₃⁻", "note": "[Ru(NO₃)(H₂O)₅]⁺ + NO₃⁻ ⇌ [Ru(NO₃)₂(H₂O)₄] + H₂O.", "ωB97M-V": -1.0, "PBE0-D3(BJ)": 0.6, "r²SCAN-D4": 2.2, "CCSD(T)": 0.1}], "agreement": {"margin": 0.5, "all methods": {"on_each_member's_sign": {"agree": 3, "disagree": 1}, "on_each_pair's_order": {"agree": 6, "disagree": 0}}, "PBE0-D3(BJ) against ωB97M-V": {"on_each_member's_sign": {"agree": 3, "disagree": 1}, "on_each_pair's_order": {"agree": 6, "disagree": 0}, "mean_difference": 0.425, "mean_absolute_difference_as_percent_of_the_mean_size": 15.3, "mean_absolute_difference_in_changes_between_members_as_percent_of_their_mean_size": 21.8}, "r²SCAN-D4 against ωB97M-V": {"on_each_member's_sign": {"agree": 3, "disagree": 1}, "on_each_pair's_order": {"agree": 6, "disagree": 0}, "mean_difference": 1.45, "mean_absolute_difference_as_percent_of_the_mean_size": 22.7, "mean_absolute_difference_in_changes_between_members_as_percent_of_their_mean_size": 20.6}, "CCSD(T) against ωB97M-V": {"on_each_member's_sign": {"agree": 2, "disagree": 0, "too_close_to_tell": 1}, "on_each_pair's_order": {"agree": 3, "disagree": 0}, "mean_difference": 1.13, "mean_absolute_difference_as_percent_of_the_mean_size": 20.1, "mean_absolute_difference_in_changes_between_members_as_percent_of_their_mean_size": 5.6}}}, {"quantity": "log₁₀ K of binding, with no outer waters", "methods_and_checks": ["Single points in def2-TZVPD and SMD water, with any CCSD(T) in a local approximation (DLPNO) and near its basis limit, on B3LYP-D4's structures and vibrations of the lowest forms that a learned potential proposed, at 25 °C. Each species' form was chosen by ωB97M-V, allowing for outer waters, and so needn't be its lowest without them, or in another method. Against 553 binding constants that were measured, or follow from measured constants, ωB97M-V's values with no outer waters were 9.3 powers of ten off on average (185% of their mean size), with a mean error of +9.3. The other methods' average misses were: PBE0-D3(BJ) 10.0, r²SCAN-D4 10.1, LC-ωPBE-D3(BJ) 10.4, CCSD(T) 9.1 (on 188). Between like-charged cases that differ only in the ion or the ligand, the 2741 changes were off by 121% of their measured mean size, and 93% of the 1754 of a power of ten or more had the right sign. Within one oxidation state, the 2708 changes were off by 120% of their measured mean size, and 93% of the 1736 of a power of ten or more had the right sign. The check of ωB97M-V, whose marks were 2 powers of ten, 50% and 85%, was missed."], "members": [{"member": "5-aminotetrazolate, as CH₂N₅⁻", "note": "[Ru(CH₂N₅)(H₂O)₅]⁺ + CH₂N₅⁻ ⇌ [Ru(CH₂N₅)₂(H₂O)₄] + H₂O.", "ωB97M-V": 10.8, "PBE0-D3(BJ)": 12.4, "r²SCAN-D4": 13.9, "LC-ωPBE-D3(BJ)": 11.0}, {"member": "acetate, as C₂H₃O₂⁻", "note": "[Ru(C₂H₃O₂)(H₂O)₅]⁺ + C₂H₃O₂⁻ ⇌ [Ru(C₂H₃O₂)₂(H₂O)₄] + H₂O.", "ωB97M-V": 7.6, "PBE0-D3(BJ)": 9.0, "r²SCAN-D4": 10.3, "LC-ωPBE-D3(BJ)": 8.0, "CCSD(T)": 8.4}, {"member": "glycinate, as C₂H₄NO₂⁻", "note": "[Ru(C₂H₄NO₂)(H₂O)₄]⁺ + C₂H₄NO₂⁻ ⇌ [Ru(C₂H₄NO₂)₂(H₂O)₂] + 2 H₂O.", "ωB97M-V": 15.8, "PBE0-D3(BJ)": 16.6, "r²SCAN-D4": 17.6, "LC-ωPBE-D3(BJ)": 16.3, "CCSD(T)": 17.2}, {"member": "nitrate, as NO₃⁻", "note": "[Ru(NO₃)(H₂O)₅]⁺ + NO₃⁻ ⇌ [Ru(NO₃)₂(H₂O)₄] + H₂O.", "ωB97M-V": 1.2, "PBE0-D3(BJ)": 2.6, "r²SCAN-D4": 5.1, "LC-ωPBE-D3(BJ)": 0.8, "CCSD(T)": 2.3}], "agreement": {"margin": 0.5, "all methods": {"on_each_member's_sign": {"agree": 4, "disagree": 0}, "on_each_pair's_order": {"agree": 6, "disagree": 0}}, "PBE0-D3(BJ) against ωB97M-V": {"on_each_member's_sign": {"agree": 4, "disagree": 0}, "on_each_pair's_order": {"agree": 6, "disagree": 0}, "mean_difference": 1.3, "mean_absolute_difference_as_percent_of_the_mean_size": 14.7, "mean_absolute_difference_in_changes_between_members_as_percent_of_their_mean_size": 5.1}, "r²SCAN-D4 against ωB97M-V": {"on_each_member's_sign": {"agree": 4, "disagree": 0}, "on_each_pair's_order": {"agree": 6, "disagree": 0}, "mean_difference": 2.88, "mean_absolute_difference_as_percent_of_the_mean_size": 32.5, "mean_absolute_difference_in_changes_between_members_as_percent_of_their_mean_size": 14.3}, "LC-ωPBE-D3(BJ) against ωB97M-V": {"on_each_member's_sign": {"agree": 4, "disagree": 0}, "on_each_pair's_order": {"agree": 6, "disagree": 0}, "mean_difference": 0.175, "mean_absolute_difference_as_percent_of_the_mean_size": 4.2, "mean_absolute_difference_in_changes_between_members_as_percent_of_their_mean_size": 6.2}, "CCSD(T) against ωB97M-V": {"on_each_member's_sign": {"agree": 3, "disagree": 0}, "on_each_pair's_order": {"agree": 3, "disagree": 0}, "mean_difference": 1.1, "mean_absolute_difference_as_percent_of_the_mean_size": 13.4, "mean_absolute_difference_in_changes_between_members_as_percent_of_their_mean_size": 4.1}}}, {"quantity": "the product's shortest bond from the centre to that ligand, in Å", "methods_and_checks": ["B3LYP-D4 in C-PCM water, with no outer waters. Each species' form was chosen by ωB97M-V, allowing for outer waters, and so needn't be its lowest without them, or in another method."], "members": [{"member": "5-aminotetrazolate, as CH₂N₅⁻", "note": "In [Ru(CH₂N₅)₂(H₂O)₄].", "B3LYP-D4": 2.006}, {"member": "acetate, as C₂H₃O₂⁻", "note": "In [Ru(C₂H₃O₂)₂(H₂O)₄].", "B3LYP-D4": 2.088}, {"member": "glycinate, as C₂H₄NO₂⁻", "note": "In [Ru(C₂H₄NO₂)₂(H₂O)₂].", "B3LYP-D4": 2.085}, {"member": "nitrate, as NO₃⁻", "note": "In [Ru(NO₃)₂(H₂O)₄].", "B3LYP-D4": 2.07}]}]}